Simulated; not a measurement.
{"formula": "Y2Ir2In3", "space_group": "C2/m", "property": "orbital make-up of the electronic states", "method": {"name": "r²SCAN, with Löwdin's projections of the states", "program": "our DFT code", "known_error": "In our tests on 61 crystals, our DFT code and VASP agreed within 0.05 eV on a centre and 1 point on a share nine times in ten, but another choice of orbitals often changes a share by 10 to 60% of itself, and typically moves a centre by 0.1 eV, or by 0.3 for an early metal's d and 0.7 for a metal's p."}, "notes": ["Our DFT code projects the states on free atoms' orbitals, made orthogonal by Löwdin's method, and our own script averages over energy, so counts and shares are approximate.", "A shell's centre is the mean energy of the middle 80% of its filled states, over all its element's atoms, and its marks are the means around their 10% and 90% points. Its count includes its share of the bonds, so a formally empty shell has one too.", "Energies are from the Fermi level, and states are counted down to −12 eV, or −17 for Y 4d, In 5s and In 5p. A shell may have gaps between its marks, so its centre is a mean and needn't be a level. Weight in a distant band can pull a mark far out, and the centre too.", "Densities of states are of both spins, and are converged to about 5%, except beside narrow peaks and in dips. Those at the Fermi level are averaged over about 0.1 eV, so beside a steep edge they take in its tail.", "The rest of the states lies in shells that aren't named, such as most elements' outer s, or in no orbital, as between the atoms. Most metals' empty p shells aren't projected on, so their neighbours' counts and shares take in part of that weight.", "The d shell of Y is wide enough to take in part of the neighbours' states, so its weight in the filled states and at the Fermi level can be too high.", "These states are calculated without spin–orbit coupling, which would split In 5p and Ir 5d."], "values": {"filled_shells": {"Y 4d": {"electrons_per_atom": 2.0, "centre_eV": -2.52, "lower_mark_eV": -5.9, "upper_mark_eV": -0.5}, "Ir 5d": {"electrons_per_atom": 8.1, "centre_eV": -2.52, "lower_mark_eV": -3.9, "upper_mark_eV": -1.3}, "In 5s": {"electrons_per_atom": 1.1, "centre_eV": -6.27, "lower_mark_eV": -8.6, "upper_mark_eV": -2.1}, "In 5p": {"electrons_per_atom": 2.2, "centre_eV": -3.21, "lower_mark_eV": -6.8, "upper_mark_eV": -0.6}}, "states_at_the_fermi_level_per_eV_per_atom": 0.46, "mean_states_per_eV_per_atom_in_ranges_from_the_fermi_level": {"−1.5 to 0 eV": 0.54, "−0.3 to 0 eV": 0.45, "0 to 0.3 eV": 0.47, "0 to 1.5 eV": 0.44}, "shares_at_the_fermi_level_percent": {"Y 4d": 34, "In 5p": 33, "Ir 5d": 18, "In 5s": 4, "the rest": 11}, "states_at_the_fermi_level_per_eV_per_atom_of_its_element": {"Y 4d": 0.54, "Ir 5d": 0.29, "In 5s": 0.04, "In 5p": 0.35}}, "structure": {"cell": {"a": 10.176, "b": 4.368, "c": 7.359, "beta": 111.79}, "sites": [["Y", "4i", 0.3483, 0, 0.2072], ["Ir", "4i", 0.3553, 0, 0.8061], ["In", "2a", 0, 0, 0], ["In", "4i", 0.1319, 0, 0.4492]], "relaxed_in": "r²SCAN", "starting_structure": "a calculated one from the Alexandria database"}, "ground_state": {"method": "r²SCAN", "program": "our DFT code", "energy_above_hull_meV_per_atom": 17, "magnetic_order": "none"}, "notes_on_the_results": {"notes": ["Within 1.5 eV of the Fermi level the density of states, per eV and atom and averaged over about 0.1 eV, is highest (0.72) at −1.05 eV. Within 1.5 eV of the Fermi level it is lowest (0.26) at +1.20 eV."]}, "run_times": {"this_property": ["Our DFT code, r²SCAN single point with density of states (7 atoms, 405 k-points, 2,890-point k-mesh for the density of states): 30 s on 16 vCPUs (AMD EPYC)."]}}